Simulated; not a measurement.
{"property": "adsorption energy", "adsorbate": "NH2", "adsorbate_name": "amino radical", "adsorbate_formula": "H2N", "surface": "bare bixbyite In₂O₃(111)", "series": ["Adsorption of NHx on bare bixbyite In₂O₃(111), changing the number of H", "Adsorption of the radicals CH3, NH2, OH and F on bare bixbyite In₂O₃(111), changing the element", "Adsorption of NH2 on bare oxides, changing the oxide", "Adsorption of NH2 on bixbyite In₂O₃(111), changing how the surface is ended"], "definition": "The energy of the slab with one adsorbate, less those of the relaxed clean slab and the free adsorbate, so that a negative one means binding. It has no zero-point, thermal or spin–orbit term.", "method": "Plane-wave PAW DFT, with a dipole correction and Gaussian smearing of 0.01 eV, extrapolated to none. r²SCAN+rVV10 relaxed the slabs at a cutoff of 570 eV with the Γ point. rev-vdW-DF2, RPBE-D3 and HSE06-D3 are self-consistent single points on those structures, at 510 eV. D3 is the dftd3 library's, with zero damping for RPBE and Becke–Johnson damping for HSE06. The free adsorbate is in a box, at Γ. The DFT code's cutoffs are the middle of a smooth edge, and its single points have its search for lower electronic states. Its runs with the adsorbate are spin-polarised, with the total moment held. This state may have a partly filled band, so it and the clean slab also had single points with a Γ-centred 3×3 mesh, with a free moment, which ended at 0.5 μB. Those raise its energy in r²SCAN+rVV10 by 0.30 eV (17% of the first value), and give the values here. A rise from filling a band belongs to this coverage, and would be smaller for a more dilute adsorbate. The structures were relaxed on the first mesh, from which the levels, moments and other properties come too. The lowest few structures were ranked again on the denser mesh, which gives the other relaxed structures' energies.", "slab": "The slab was cut from the bulk crystal, with 3 trilayers, of which the lowest is held. Its back is bare and relaxed. Its cell has 72 O and 48 In, and one adsorbate on one side, which is 0.56 per nm².", "search": "The learned potential PET-MAD with D3 proposed poses from 80 starts and 24 further moves. DFT took a few steps in 10 trials, and went on to relax 3. The search was for the whole molecule, and didn't look for its reactions, whose products may lie much lower. Starts were put in contact, so a barrier may lie between the gas and a structure here.", "known_errors": "Against 25 measured energies of small molecules on bare MgO, TiO₂ and ZnO, r²SCAN+rVV10 passed our check. It missed them by 0.12 eV on average (20% of their mean), always binding too strongly, and changes between like cases by 0.08 eV (23%). The other methods' errors in the energies were 9% in rev-vdW-DF2, 17% in RPBE-D3, 24% in HSE06-D3 and 19% in ωB97M-V. None of those adsorbates was a radical or a reactive fragment, so this case counts as unchecked. In 76 adsorptions of molecules on silicon and, less often, its oxide and nitride, mostly weak ones, the mean differences from our values corrected to CCSD(T) were 8% (0.05 eV) for r²SCAN+rVV10, 10% for rev-vdW-DF2, 12% for ωB97M-V, 15% for RPBE-D3 and 17% for HSE06-D3. In 70 random cases, two searches that were at least as thorough as this one differed by over 0.05 eV in five (by up to 1.2 eV, or about 50%), and in a sixth only one of them found a minimum with the molecule whole. So a lower structure is missed in a few per cent or more. In 25 cases, 1.3 to 2 times the area moved the energy by 0.02 eV on average (1%), and 0.19 at most. In 27 cases on nine crystalline faces, a slab half as thick again moved it by 0.01 eV on average (1%) and 0.08 at most, but on rutile TiO₂(110) the thickness moved it by up to 0.3 eV (12%).", "doubts": ["Some of these results are doubtful; see the notes after them."], "adsorption_energy_eV": {"r²SCAN+rVV10": -1.44, "rev-vdW-DF2": -1.79, "RPBE-D3": -1.38, "HSE06-D3": null}, "why_null": {"HSE06-D3": "It was run only on the first mesh, which is too coarse for this state."}, "agreement": "The 3 functionals agree on the sign. They span 0.41 eV, or 28% of r²SCAN+rVV10's value.", "energy_from_the_free_adsorbate_on_the_first_mesh_which_is_too_coarse_eV": {"r²SCAN+rVV10": -1.74, "rev-vdW-DF2": -2.09, "RPBE-D3": -1.68, "HSE06-D3": -1.78}, "in_r²SCAN+rVV10": {"geometry": {"about": "A bond here is a distance within 0.4 Å of the sum of two covalent radii, or 0.3 Å with H.", "binding": "Its N is bonded to 1 In and 1 O of the surface. Within the slab 1 In–O bond opened.", "bonds_to_the_surface": {"adsorbate N (which had bonds to 2 H) to surface O (which had bonds to 3 In)": {"ang": [1.43], "bond_index_ICOBI": [1.0]}, "adsorbate N (which had bonds to 2 H) to surface In (which had bonds to 5 O)": {"ang": [2.26], "bond_index_ICOBI": [0.41]}}, "height_of_its_lowest_N_over_the_outermost_O_ang": 0.74, "its_most_changed_bonds_free_and_adsorbed_ang": {"N–H": [[1.026, 1.019], [1.026, 1.021]]}, "angles_free_and_adsorbed_deg": {"at its bonded N": [[102.8], [106.8]]}, "largest_move_in_the_slab_but_for_H_ang": {"O": 0.56}, "shortest_distance_to_its_periodic_images_ang": 12.69}, "parts_of_the_energy_on_the_first_mesh_eV": {"straining_the_slab": 1.75, "straining_the_adsorbate": 0.02, "joining_the_two_in_those_shapes": -3.51}, "rVV10's_term_within_the_whole_eV": -0.17, "bader_charges_e": {"net_on_the_adsorbate's_atoms": 0.2, "at_its_closest_bonds_before_and_after": {"surface O (which had bonds to 3 In)": [-1.24, -0.8], "adsorbate N (which had bonds to 2 H)": [-0.67, -0.61], "surface In (which had bonds to 5 O)": [1.89, 1.87]}}, "dipole_of_the_free_adsorbate_debye": 1.77, "shift_of_the_vacuum_level_on_adsorption_eV": -0.69, "moments_muB": {"free_adsorbate": 1.0, "clean_slab": 0.0, "slab_with_the_adsorbate": 1.0, "of_which_on_the_adsorbate_by_hirshfeld": 0.0, "largest_on_an_atom_of_the_slab": {"In": 0.03}}, "vibrations": {"about": "Harmonic and unscaled. The slab is fixed but for atoms bonded to the adsorbate (unless 6.5 or more times as heavy as their partner), so some modes are partly the slab's. The zero-point change is with all of it fixed. The adsorbed list has only modes with over 12% of their kinetic energy on the adsorbate. Modes against the surface are rough, and those under 100 cm⁻¹ aren't listed.", "free_per_cm": [3455, 3361, 1531], "adsorbed_per_cm": [3471, 3382, 1618, 1281, 1224, 962, 556, 363, 338, 213, 126], "change_of_zero_point_energy_on_adsorption_eV": 0.27}, "other_relaxed_structures": [{"binding": "Its N is bonded to 1 In and 1 O of the surface. Within the slab 1 In–O bond opened.", "closest_bonds": ["adsorbate N (which had bonds to 2 H) to surface O (which had bonds to 3 In), 1.43 Å", "adsorbate N (which had bonds to 2 H) to surface In (which had bonds to 6 O), 2.30 Å"], "energy_from_the_same_zero_eV": -1.36}, {"binding": "Its N is bonded to 1 O of the surface.", "closest_bonds": ["adsorbate N (which had bonds to 2 H) to surface O (which had bonds to 3 In), 1.46 Å"], "energy_from_the_same_zero_eV": -1.08}], "structure": {"about": "In Å, from the slab's nearest atom, with z along the outward normal.", "cell_ang": [[14.324, 0.0, 0.0], [-7.162, 12.405, 0.0], [0.0, 0.0, 25.0]], "adsorbate": ["N -0.09 -1.32 0.54", "H 0.69 -1.43 1.18", "H -0.94 -1.35 1.11"], "nearest_atoms_of_the_slab": ["O 0.00 0.00 0.00", "In -0.30 -2.54 -1.36", "O -3.47 -0.38 -0.29", "O 1.49 -1.65 -2.05", "O -2.04 -3.59 -0.70", "In -1.81 0.65 -1.18", "In 1.66 0.51 -1.47", "O -1.70 -1.26 -2.29", "O 3.52 -0.24 -0.76", "In -3.57 -2.24 -1.38"]}}, "orbital_levels_from_the_vacuum_eV": {"about": "A thin slab's edges differ from a thick crystal's, and may be those of either face. An empty level within 1.2 eV of the vacuum is left out.", "r²SCAN+rVV10": {"clean_slab_over_the_whole_zone": {"highest_filled": -6.5, "lowest_empty": -5.09}, "free_adsorbate": {"highest_filled": -7.51, "lowest_empty": -3.56}, "with_the_adsorbate_on_the_mesh": {"highest_filled": -4.61, "lowest_empty": -4.57, "shares_of_those_on_the_adsorbate": [0.01, 0.01]}}, "HSE06": {"clean_slab_over_the_whole_zone": {"highest_filled": -7.18, "lowest_empty": -4.79}, "free_adsorbate": {"highest_filled": -8.4, "lowest_empty": -3.23}, "with_the_adsorbate_on_the_mesh": {"highest_filled": -4.42, "lowest_empty": -4.27, "shares_of_those_on_the_adsorbate": [0.01, 0.01]}}}, "notes_on_the_results": {"doubts": ["In HSE06, the DFT code gave the warning gap_may_close for the slab with the adsorbate.", "Its unpaired spin is spread over the slab in r²SCAN+rVV10. A self-trapped state, which could be lower, above all in a hybrid, wasn't searched for.", "With the adsorbate the slab has little or no gap in r²SCAN+rVV10, so the energy may depend more than usual on the cell, the mesh and the functional."]}, "runs_below": "They are those on the slab with its adsorbate, and any that ran out of memory. The references' had like inputs, and are left out with their warnings. The first steps were stopped after six on purpose, which the DFT code can call a failure.", "run_times": ["search for poses with the learned potential PET-MAD-S 1.6.0 and D3 (123 atoms): 982 s on 16 vCPUs (AMD EPYC).", "r²SCAN+rVV10 first steps from several poses in the DFT code, 3 runs (123 atoms): 539 to 929 s each on 8 vCPUs (AMD EPYC).", "r²SCAN+rVV10 relaxation, 2 runs (123 atoms): 96 to 100 s each on 8 vCPUs (AMD EPYC).", "run in the DFT code that needed more memory: 280 s on 8 vCPUs (AMD EPYC).", "r²SCAN+rVV10 forces at displaced structures, for vibrations, in the DFT code (123 atoms): 1,236 s on 16 vCPUs (AMD EPYC).", "r²SCAN+rVV10 single point, 3 runs (123 atoms): 294 to 624 s each on 8 vCPUs (AMD EPYC).", "rev-vdW-DF2 and RPBE single points (123 atoms): 248 s on 8 vCPUs (AMD EPYC).", "HSE06 single point (123 atoms): 28 s on one H200.", "r²SCAN+rVV10 single point, 3 runs (123 atoms): 262 to 350 s each on 32 vCPUs (AMD EPYC).", "rev-vdW-DF2 single point (123 atoms): 326 s on 32 vCPUs (Intel Xeon).", "RPBE single point (123 atoms): 250 s on 32 vCPUs (AMD EPYC)."]}